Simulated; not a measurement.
{"formula": "CaCo(SO4)2", "space_group": "C2/m", "property": "refractive index and optical absorption", "method": {"name": "r²SCAN+U by independent particles, moved to HSE06's gap, without excitons, local fields, phonons or spin–orbit coupling", "program": "dft", "known_error": "We have no test on magnets, and in our tests on 54 other crystals with direct gaps over 1.2 eV, it missed the refractive index measured below the gap by 3% on average."}, "notes": ["In a magnet one shift for all transitions is crude, and those within an ion's own shell, which colour many such crystals, are missing.", "The onsets share the error of HSE06's gap. In our tests on 44 magnetic insulators of 3d metals, HSE06 missed the measured gap, mostly an edge of absorption, by 0.7 eV on average, and was usually too wide.", "The remaining notes are on the crystal's structure and ground state.", "In our tests on oxides, the gap in r²SCAN with a U missed measured ones by 0.5 eV on average, and was about as often too wide as too narrow.", "r²SCAN+U can choose the wrong magnetic order, or give one to a crystal that really has none."], "structure": {"cell": {"a": 8.007, "b": 5.241, "c": 7.084, "beta": 92.75}, "sites": [["Ca", "2a", 0, 0, 0], ["Co", "2c", 0, 0, 0.5], ["S", "4i", 0.3626, 0, 0.7297], ["O", "4i", 0.248, 0, 0.5631], ["O", "4i", 0.2797, 0, 0.9103], ["O", "8j", 0.0294, 0.2675, 0.2745]], "relaxed_in": "r²SCAN+U (U = 2.3 eV on Co)", "starting_structure": "a calculated one from the Alexandria database"}, "values": {"refractive_index_at_long_wavelengths": 1.65, "electronic_permittivity": 2.71, "refractive_index_at_589_nm": 1.66, "refractive_index_at_589_nm_by_polarisation": {"along b": 1.65, "at 22° from a": 1.66, "at 25° from c": 1.68}, "birefringence_at_long_wavelengths": 0.026, "birefringence_at_589_nm": 0.027, "abbe_number": 68, "onset_of_direct_absorption_at_1_per_μm_eV": 5.5, "onset_above_band_gap_eV": 0.47, "onset_of_direct_absorption_at_10_per_μm_eV": 7.05, "direct_absorption_at_589_nm_per_μm": 0, "efficiency_of_an_ideal_solar_cell_0.5_μm_thick_by_direct_absorption_percent": 0.0}, "ground_state": {"method": "r²SCAN+U", "program": "dft", "energy_above_hull_meV_per_atom": 17, "magnetic_order": "antiferromagnetic"}, "notes_on_the_results": {"notes": ["Every transition is moved up by 1.20 eV, which makes the least direct gap 5.03 eV, as in HSE06. That is also its band gap.", "The transition across r²SCAN+U's least direct gap is forbidden or nearly so: its Kane energy 2|p|²/m is under 0.01 eV. No transition at that point up to 3.0 eV higher has a mean Kane energy of 1 eV.", "Direct absorption that is under 1 per μm, but can still matter in a thick piece, begins at the least direct gap of 5.03 eV.", "Some polarisation reaches 1 per μm at 5.47 eV, and at 5.83 eV all of them do, a spread of 0.36 eV. The first polarisation lies at 24° from a and the last at 29° from b, 71° apart.", "Up to 12 eV, the mean ε₂, smoothed by 0.1 eV, has peaks of 0.43 at 6.1 eV, 0.59 at 7.3 eV and 4.2 at 11.9 eV.", "The mean indices, the absorption, its onsets and the efficiency are from n and k averaged over the three principal polarisations, whose permittivities are the eigenvalues of the complex tensor. The electronic permittivity is the mean of those eigenvalues in the static limit, and so needn't be the mean index squared."]}, "run_times": {"this_property": ["HSE06 single point with band energies (24 atoms, 24 k-points, bands at 6 k-points, spin-polarised): 41 s on 16 vCPUs (AMD EPYC).", "r²SCAN+U single point with independent-particle optics, 2 runs (24 atoms, 144 k-points, spin-polarised): 71 s (1 k-point for the optics, 60 empty bands) and 25 min (87 empty bands, k·p interpolation between the k-points) on 16 vCPUs (AMD EPYC).", "Together these used 7.3 vCPU-hours."]}}